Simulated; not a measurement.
{"material": "AlN/Al₀.₈₁₂₅Ga₀.₁₈₇₅N on Al₀.₆₂₅Ga₀.₃₇₅N(0001)", "family": "junctions of wurtzite nitrides and oxides", "design": {"substrate": "Al0.625Ga0.375N", "face": "0001", "first": "AlN", "second": "Al0.8125Ga0.1875N"}, "junction": "AlN/Al₀.₈₁₂₅Ga₀.₁₈₇₅N on Al₀.₆₂₅Ga₀.₃₇₅N(0001)", "substrate": "Al0.625Ga0.375N", "face": "0001", "method": "VASP. Each layer is strained to the substrate's lattice and relaxed in r²SCAN+rVV10. Its band edges are HSE06's, plus the shift that spin–orbit coupling gives the valence edge in r²SCAN. A superlattice of the two, relaxed in r²SCAN, lines them up. An alloy's conduction edge is the centre of its lowest unfolded valley.", "check_against_measurements": {"summary": "Against ten measured wurtzite junctions, all with GaN or ZnO as one side, changes in the barrier for holes were worse than predicting none. That comes from ScAlN on GaN, which missed a second-hand value (Jin et al., 2020, as quoted by Lonergan et al., 2026) by 0.79 eV. Our DFT code gives the same barrier within 0.01, and the cause is unchecked. Scandium was left out of these rules after that was seen. The other nine missed by 0.07 on average, where their measured barriers average only 0.11 and none is over 0.25, so they miss the bar too. Of four barriers for electrons, two came out at about half the measured value, and one at over twice it. Larger barriers are unchecked, and the gaps weren't scored.", "properties": {"barrier for electrons": {"bar": "missed, with only four measured junctions against the six needed, which were 0.18 eV off on barriers that average 0.33", "least_change_taken_as_resolved": "0.35 eV"}, "barrier for holes": {"bar": "missed, with an error in a change of 0.25 eV, or 0.09 without one junction with scandium, where predicting no change has 0.17 and the bar is half of that", "least_change_taken_as_resolved": "0.35 eV"}}, "failed": {"barrier for holes, counting one junction with scandium, which was then left out of the family": "an error in a change of 0.25 eV, against a bar of 0.09 and 0.17 for predicting no change"}}, "limits": "The atoms are at rest and the interfaces abrupt. Each layer is taken as coherent and uniform, whether or not it could be grown so. This method's gaps are mostly too small, by up to about 0.3 eV in cubic III–V compounds, 0.5 in cubic II–VI ones and 0.9 in ZnO, so it can close a narrow gap that is really open. On this polar face the layers' polarisation gives them fields. The barriers are the steps at the interfaces, without those. An alloy's small cell can split its top valence bands without any strain, which lifts its valence edge. The small cell also mixes the valleys, so the conduction edge can lie 0.3 eV above the cell's lowest level, and is then uncertain by about 0.1. The line-up is the mean over two cuts of the alloy's cell, of which the first is shown.", "definition": "A barrier is the step in energy that a carrier meets in passing from the first layer into the second, as the mean of the superlattice's two interfaces. For electrons it is the second layer's conduction edge less the first's, and for holes the first layer's valence edge less the second's.", "barriers_eV": {"HSE06": {"electrons": -0.363, "holes": -0.071}, "HSE06 with spin–orbit coupling": {"electrons": -0.363, "holes": -0.072}}, "alignment_as_calculated": "of type I, with both carriers in the second layer, though its smaller barrier is near enough to zero for the method's error to change the type", "fields_along_0001_in_the_superlattices_layers_MV_per_cm": [1.4, -1.6], "first_layer": {"material": "AlN", "cell": "four atoms", "unstrained_a_by_Vegards_law_A": 3.102, "mean_strain_in_plane_percent": 0.97, "strain_along_growth_axis_percent": -0.56, "mean_tensile_stress_in_plane_GPa": 4.6, "mean_bond_lengths_A": {"Al–N": 1.897}, "band_gap_eV": {"HSE06": 5.426, "HSE06 with spin–orbit coupling": 5.426}, "HSE06_valleys_above_conduction_edge_eV": {"Γ": [-0.0], "U": [0.81, 0.81, 0.81], "K": [0.91], "M": [1.56, 1.56, 1.56]}, "r2SCAN_splitting_of_top_two_valence_bands_eV": 0.347, "structure_before_relaxing": {"cell_A": [[3.132, 0.0, 0.0], [-1.566, 2.712, 0.0], [0.0, 0.0, 4.941]], "symbols": ["Al", "N", "Al", "N"], "positions_A": [[0.0, 1.808, 1.235], [0.0, 1.808, 3.088], [1.566, 0.904, 3.706], [1.566, 0.904, 0.618]]}, "structure_after_relaxing": {"cell_A": [[3.132, 0.0, 0.0], [-1.566, 2.712, 0.0], [0.0, 0.0, 4.942]], "symbols": ["Al", "N", "Al", "N"], "positions_A": [[0.0, 1.808, 1.212], [-0.0, 1.808, 3.112], [1.566, 0.904, 3.684], [1.566, 0.904, 0.641]]}}, "second_layer": {"material": "Al0.8125Ga0.1875N", "cell": "one special quasirandom structure of 32 atoms", "unstrained_a_by_Vegards_law_A": 3.117, "mean_strain_in_plane_percent": 0.48, "strain_along_growth_axis_percent": -0.16, "mean_tensile_stress_in_plane_GPa": 2.5, "mean_bond_lengths_A": {"Al–N": 1.895, "Ga–N": 1.946}, "band_gap_eV": {"HSE06": 4.991, "HSE06 with spin–orbit coupling": 4.99}, "HSE06_valleys_above_conduction_edge_eV": {"Γ": [0.0], "U": [1.08, 1.07, 1.07], "K": [1.35], "M": [1.86, 1.85, 1.85]}, "r2SCAN_splitting_of_top_two_valence_bands_by_strain_and_the_cells_low_symmetry_eV": 0.118, "structure_before_relaxing": {"cell_A": [[6.264, 0.0, 0.0], [-3.132, 5.425, 0.0], [0.0, 0.0, 9.991]], "symbols": ["Al", "N", "Al", "N", "Al", "N", "Al", "N", "Al", "N", "Al", "N", "Al", "N", "Ga", "N", "Ga", "N", "Al", "N", "Al", "N", "Al", "N", "Ga", "N", "Al", "N", "Al", "N", "Al", "N"], "positions_A": [[0.0, 1.808, 1.249], [0.0, 1.808, 3.122], [1.566, 0.904, 3.747], [1.566, 0.904, 0.624], [0.0, 1.808, 6.244], [0.0, 1.808, 8.118], [1.566, 0.904, 8.742], [1.566, 0.904, 5.62], [-1.566, 4.521, 1.249], [-1.566, 4.521, 3.122], [0.0, 3.617, 3.747], [0.0, 3.617, 0.624], [-1.566, 4.521, 6.244], [-1.566, 4.521, 8.118], [0.0, 3.617, 8.742], [0.0, 3.617, 5.62], [3.132, 1.808, 1.249], [3.132, 1.808, 3.122], [4.698, 0.904, 3.747], [4.698, 0.904, 0.624], [3.132, 1.808, 6.244], [3.132, 1.808, 8.118], [4.698, 0.904, 8.742], [4.698, 0.904, 5.62], [1.566, 4.521, 1.249], [1.566, 4.521, 3.122], [3.132, 3.617, 3.747], [3.132, 3.617, 0.624], [1.566, 4.521, 6.244], [1.566, 4.521, 8.118], [3.132, 3.617, 8.742], [3.132, 3.617, 5.62]]}, "structure_after_relaxing": {"cell_A": [[6.264, 0.0, 0.0], [-3.132, 5.425, 0.0], [0.0, 0.0, 10.004]], "symbols": ["Al", "N", "Al", "N", "Al", "N", "Al", "N", "Al", "N", "Al", "N", "Al", "N", "Ga", "N", "Ga", "N", "Al", "N", "Al", "N", "Al", "N", "Ga", "N", "Al", "N", "Al", "N", "Al", "N"], "positions_A": [[0.002, 1.803, 1.245], [-0.001, 1.804, 3.15], [1.562, 0.902, 3.746], [1.531, 0.884, 0.626], [0.001, 1.806, 6.225], [0.003, 1.769, 8.115], [1.563, 0.903, 8.725], [1.566, 0.904, 5.641], [-1.57, 4.525, 1.245], [-1.57, 4.522, 3.15], [-0.006, 3.613, 3.742], [-0.033, 3.598, 0.684], [-1.567, 4.523, 6.225], [-1.598, 4.542, 8.115], [-0.003, 3.615, 8.73], [-0.003, 3.615, 5.644], [3.133, 1.809, 1.237], [3.133, 1.809, 3.198], [4.702, 0.908, 3.758], [4.734, 0.925, 0.602], [3.13, 1.807, 6.234], [3.128, 1.806, 8.14], [4.699, 0.905, 8.711], [4.697, 0.907, 5.652], [1.574, 4.525, 1.251], [1.569, 4.522, 3.21], [3.137, 3.618, 3.758], [3.168, 3.637, 0.602], [1.566, 4.521, 6.221], [1.596, 4.538, 8.118], [3.133, 3.617, 8.711], [3.134, 3.614, 5.652]]}}, "superlattice_before_relaxing": {"cell_A": [[6.264, 0.0, 0.0], [-3.132, 5.425, 0.0], [0.0, 0.0, 29.833]], "symbols": ["Al", "N", "Al", "N", "Al", "N", "Al", "N", "Al", "N", "Al", "N", "Al", "N", "Al", "N", "Al", "N", "Al", "N", "Al", "N", "Al", "N", "Al", "N", "Al", "N", "Al", "N", "Al", "N", "Al", "N", "Al", "N", "Al", "N", "Al", "N", "Al", "N", "Al", "N", "Al", "N", "Al", "N", "Al", "N", "Al", "N", "Al", "N", "Al", "N", "Al", "N", "Al", "N", "Al", "N", "Ga", "N", "Ga", "N", "Al", "N", "Al", "N", "Al", "N", "Ga", "N", "Al", "N", "Al", "N", "Al", "N", "Al", "N", "Al", "N", "Al", "N", "Al", "N", "Ga", "N", "Al", "N", "Ga", "N", "Al", "N"], "positions_A": [[-0.0, 1.808, 1.212], [-0.0, 1.808, 3.112], [1.566, 0.904, 3.684], [1.566, 0.904, 0.641], [-0.0, 1.808, 6.155], [-0.0, 1.808, 8.054], [1.566, 0.904, 8.626], [1.566, 0.904, 5.583], [-0.0, 1.808, 11.097], [-0.0, 1.808, 12.997], [1.566, 0.904, 13.568], [1.566, 0.904, 10.526], [-1.566, 4.521, 1.212], [-1.566, 4.521, 3.112], [0.0, 3.617, 3.684], [0.0, 3.617, 0.641], [-1.566, 4.521, 6.155], [-1.566, 4.521, 8.054], [0.0, 3.617, 8.626], [0.0, 3.617, 5.583], [-1.566, 4.521, 11.097], [-1.566, 4.521, 12.997], [0.0, 3.617, 13.568], [0.0, 3.617, 10.526], [3.132, 1.808, 1.212], [3.132, 1.808, 3.112], [4.698, 0.904, 3.684], [4.698, 0.904, 0.641], [3.132, 1.808, 6.155], [3.132, 1.808, 8.054], [4.698, 0.904, 8.626], [4.698, 0.904, 5.583], [3.132, 1.808, 11.097], [3.132, 1.808, 12.997], [4.698, 0.904, 13.568], [4.698, 0.904, 10.526], [1.566, 4.521, 1.212], [1.566, 4.521, 3.112], [3.132, 3.617, 3.684], [3.132, 3.617, 0.641], [1.566, 4.521, 6.155], [1.566, 4.521, 8.054], [3.132, 3.617, 8.626], [3.132, 3.617, 5.583], [1.566, 4.521, 11.097], [1.566, 4.521, 12.997], [3.132, 3.617, 13.568], [3.132, 3.617, 10.526], [0.002, 1.803, 16.072], [-0.001, 1.804, 17.977], [1.562, 0.902, 18.573], [1.531, 0.884, 15.453], [0.001, 1.806, 21.052], [0.003, 1.769, 22.942], [1.563, 0.903, 23.552], [1.566, 0.904, 20.468], [-1.57, 4.525, 16.072], [-1.57, 4.522, 17.977], [-0.006, 3.613, 18.569], [-0.033, 3.598, 15.511], [-1.567, 4.523, 21.052], [-1.598, 4.542, 22.942], [-0.003, 3.615, 23.557], [-0.003, 3.615, 20.471], [3.133, 1.809, 16.064], [3.133, 1.809, 18.025], [4.702, 0.908, 18.585], [4.734, 0.925, 15.429], [3.13, 1.807, 21.061], [3.128, 1.806, 22.967], [4.699, 0.905, 23.538], [4.697, 0.907, 20.479], [1.574, 4.525, 16.078], [1.569, 4.522, 18.037], [3.137, 3.618, 18.585], [3.168, 3.637, 15.429], [1.566, 4.521, 21.048], [1.596, 4.538, 22.945], [3.133, 3.617, 23.538], [3.134, 3.614, 20.479], [0.002, 1.803, 26.077], [-0.001, 1.804, 27.982], [1.562, 0.902, 28.577], [1.531, 0.884, 25.457], [-1.57, 4.525, 26.077], [-1.57, 4.522, 27.982], [-0.006, 3.613, 28.573], [-0.033, 3.598, 25.515], [3.133, 1.809, 26.068], [3.133, 1.809, 28.03], [4.702, 0.908, 28.59], [4.734, 0.925, 25.433], [1.574, 4.525, 26.082], [1.569, 4.522, 28.041], [3.137, 3.618, 28.59], [3.168, 3.637, 25.433]]}, "superlattice_after_relaxing": {"cell_A": [[6.264, 0.0, 0.0], [-3.132, 5.425, 0.0], [0.0, 0.0, 29.833]], "symbols": ["Al", "N", "Al", "N", "Al", "N", "Al", "N", "Al", "N", "Al", "N", "Al", "N", "Al", "N", "Al", "N", "Al", "N", "Al", "N", "Al", "N", "Al", "N", "Al", "N", "Al", "N", "Al", "N", "Al", "N", "Al", "N", "Al", "N", "Al", "N", "Al", "N", "Al", "N", "Al", "N", "Al", "N", "Al", "N", "Al", "N", "Al", "N", "Al", "N", "Al", "N", "Al", "N", "Al", "N", "Ga", "N", "Ga", "N", "Al", "N", "Al", "N", "Al", "N", "Ga", "N", "Al", "N", "Al", "N", "Al", "N", "Al", "N", "Al", "N", "Al", "N", "Al", "N", "Ga", "N", "Al", "N", "Ga", "N", "Al", "N"], "positions_A": [[0.001, 1.81, 1.217], [0.001, 1.809, 3.112], [1.567, 0.905, 3.686], [1.564, 0.903, 0.637], [-0.0, 1.808, 6.155], [-0.0, 1.808, 8.051], [1.566, 0.904, 8.625], [1.566, 0.904, 5.581], [0.001, 1.809, 11.095], [0.002, 1.81, 12.989], [1.562, 0.902, 13.571], [1.566, 0.904, 10.52], [-1.564, 4.521, 1.217], [-1.565, 4.521, 3.112], [0.001, 3.617, 3.686], [-0.003, 3.615, 0.633], [-1.566, 4.521, 6.155], [-1.567, 4.52, 8.051], [0.0, 3.617, 8.624], [0.0, 3.617, 5.581], [-1.565, 4.521, 11.095], [-1.564, 4.521, 12.989], [-0.004, 3.614, 13.571], [0.0, 3.617, 10.52], [3.132, 1.808, 1.213], [3.132, 1.808, 3.109], [4.698, 0.904, 3.683], [4.701, 0.907, 0.644], [3.132, 1.809, 6.155], [3.132, 1.808, 8.051], [4.698, 0.904, 8.627], [4.698, 0.904, 5.579], [3.13, 1.807, 11.099], [3.129, 1.806, 12.997], [4.7, 0.905, 13.561], [4.697, 0.904, 10.524], [1.565, 4.52, 1.21], [1.565, 4.52, 3.108], [3.132, 3.617, 3.683], [3.136, 3.618, 0.644], [1.566, 4.521, 6.155], [1.566, 4.521, 8.051], [3.132, 3.616, 8.627], [3.132, 3.617, 5.579], [1.564, 4.52, 11.099], [1.562, 4.519, 12.997], [3.134, 3.618, 13.561], [3.131, 3.616, 10.524], [0.001, 1.809, 16.076], [-0.001, 1.808, 17.983], [1.562, 0.902, 18.574], [1.531, 0.884, 15.474], [0.002, 1.806, 21.053], [0.003, 1.77, 22.944], [1.564, 0.903, 23.549], [1.565, 0.904, 20.472], [-1.565, 4.521, 16.076], [-1.566, 4.52, 17.983], [-0.005, 3.613, 18.578], [-0.035, 3.596, 15.474], [-1.567, 4.523, 21.053], [-1.598, 4.542, 22.944], [-0.003, 3.615, 23.556], [-0.003, 3.615, 20.479], [3.132, 1.808, 16.077], [3.133, 1.809, 18.037], [4.702, 0.908, 18.587], [4.733, 0.924, 15.452], [3.13, 1.807, 21.058], [3.129, 1.806, 22.967], [4.699, 0.906, 23.537], [4.698, 0.907, 20.482], [1.565, 4.52, 16.079], [1.566, 4.521, 18.042], [3.138, 3.618, 18.587], [3.167, 3.637, 15.452], [1.567, 4.521, 21.051], [1.597, 4.539, 22.949], [3.135, 3.617, 23.537], [3.135, 3.615, 20.482], [0.002, 1.802, 26.073], [0.0, 1.804, 27.979], [1.561, 0.901, 28.573], [1.532, 0.884, 25.456], [-1.57, 4.526, 26.073], [-1.569, 4.523, 27.979], [-0.005, 3.613, 28.566], [-0.033, 3.597, 25.516], [3.133, 1.809, 26.067], [3.133, 1.809, 28.031], [4.704, 0.908, 28.583], [4.734, 0.926, 25.434], [1.574, 4.525, 26.075], [1.57, 4.523, 28.037], [3.138, 3.62, 28.583], [3.169, 3.637, 25.434]]}, "run_times": ["r²SCAN+rVV10 relaxation of a strained layer in VASP, 2 runs (4 to 32 atoms): 105 to 617 s each on 16 vCPUs (AMD EPYC).", "r²SCAN and HSE06 levels of a strained layer in VASP, 2 runs (4 to 32 atoms): 75 to 1,457 s each on 16 vCPUs (AMD EPYC).", "r²SCAN levels of a strained layer, without and with spin–orbit coupling, in VASP, 2 runs (4 to 32 atoms): 43 to 531 s each on 16 vCPUs (AMD EPYC).", "r²SCAN relaxation of the superlattice in VASP, 2 runs (96 atoms): 469 to 653 s each on 60 vCPUs (AMD EPYC)."]}